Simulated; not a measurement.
{"formula": "Sr3Cu4Ag2", "space_group": "C2/m", "property": "relaxed structure and formation energy", "method": {"name": "r²SCAN", "program": "dft", "known_error": "On alloys and other crystals with few anions or none in our tests, it missed measured formation enthalpies by 0.05 eV per atom and volumes by 1.5% on average. Its competing phases and elements may have used any of our builds. Put on one zero, their energies agreed within 0.13 meV per atom in nine of ten, but about one magnetic run in fifty ended in another state."}, "notes": ["A learned potential took the relaxation's first steps, and DFT finished it. No distortion of lower symmetry was looked for, except any that an order of spins or orbitals brings, so the crystal may be unstable against one.", "The hull is built from a list of measured and predicted phases of these elements, in the same method. Most of those were relaxed by a learned potential and then loosely by DFT, which in a few left the potential's cell as it was.", "In our tests the cohesive energies of 22 transition metals missed by 0.4 eV per atom on average, and a compound carries its elements' errors in proportion.", "The states at the Fermi level are averaged over about 0.1 eV.", "A label such as Sr1 counts that element's sites, in the structure's order.", "The formation energy is relative to fcc Sr (ferromagnetic in r²SCAN, unlike the real metal; the moments lower that metal by about 8 meV per Sr atom), fcc Cu and fcc Ag.", "Our list of phases has no other structure of this formula, so none was compared."], "values": {"formation_energy_eV_per_atom": -0.1, "energy_above_hull_meV_per_atom": 58, "cohesive_energy_eV_per_atom": 3.07, "band_gap_eV": 0.0, "states_at_fermi_level_per_eV_per_atom": 0.36, "unenhanced_sommerfeld_coefficient_mJ_per_K2_per_mol_of_atoms": 0.84, "density_g_per_cm3": 5.72, "volume_Å3_per_atom": 23.62, "magnetic_order": "none", "dimensions_of_bonding": 3, "is_polar": false, "nearest_neighbours_Å": {"Cu–Cu": 2.4, "Cu–Ag": 2.6, "Sr–Cu": 3.2}, "neighbours": {"Sr1": "8 Cu (2 at 3.23, 4 at 3.35 and 2 at 3.38 Å) and 4 Ag at 3.30 Å", "Sr2": "8 Cu at 3.20 to 3.40 Å and 4 Ag (2 at 3.29, 1 at 3.32 and 1 at 3.35 Å)", "Cu1": "1 Cu at 2.40 Å, 2 Ag at 2.60 Å and 6 Sr (4 at 3.26, 1 at 3.38 and 1 at 3.40 Å)", "Cu2": "2 Cu at 2.44 Å, 1 Ag at 2.62 Å and 6 Sr at 3.20 to 3.35 Å", "Ag": "3 Cu (2 at 2.60 and 1 at 2.62 Å) and 6 Sr at 3.29 to 3.35 Å"}, "lowest_mixture_of_other_formulas": [{"formula": "SrAg", "space_group": "Pnma", "share_of_atoms": 0.444, "formation_energy_eV_per_atom": -0.289, "structure_is_from": "the Materials Project"}, {"formula": "SrCu3", "space_group": "R-3m", "share_of_atoms": 0.4, "formation_energy_eV_per_atom": -0.062, "structure_is_from": "OQMD"}, {"formula": "SrCu13", "space_group": "Fm-3c", "share_of_atoms": 0.156, "formation_energy_eV_per_atom": -0.031, "structure_is_by_analogy": true}], "energy_above_that_mixture_meV_per_atom": 58}, "structure": {"cell": {"a": 11.398, "b": 4.39, "c": 8.739, "beta": 103.47}, "sites": [["Sr", "2a", 0, 0, 0], ["Sr", "4i", 0.3365, 0, 0.3305], ["Cu", "4i", 0.0542, 0, 0.3975], ["Cu", "4i", 0.2729, 0, 0.9536], ["Ag", "4i", 0.3846, 0, 0.7233]], "relaxed_in": "r²SCAN", "before_relaxation": {"source": "a calculated one from the Alexandria database", "space_group": "C2/m", "cell": {"a": 11.448, "b": 4.453, "c": 8.852, "beta": 104.4}, "sites": [["Sr", "2a", 0, 0, 0], ["Sr", "4i", 0.3368, 0, 0.3302], ["Cu", "4i", 0.0542, 0, 0.3977], ["Cu", "4i", 0.2729, 0, 0.953], ["Ag", "4i", 0.3841, 0, 0.7229]]}}, "notes_on_the_results": {"notes": ["No lower state came from starting with parallel spins."]}, "run_times": {"relaxation_and_ground_state": ["The learned potential PET-MAD, first guess at the structure, which DFT may not use (9 atoms): 10 s on 4 vCPUs (AMD EPYC).", "r²SCAN single point, 2 runs (9 atoms): 9 s (162 k-points, light settings) and 11 s (48 k-points, spin-polarised) on 4 vCPUs (AMD EPYC).", "r²SCAN single point, 3 runs (9 atoms): from 5 s (162 k-points, spin-polarised, light settings) to 12 s (480 k-points) on 16 vCPUs (AMD EPYC), summing to 23 s.", "r²SCAN relaxation, 2 runs (9 atoms): 20 s (480 k-points, 4 steps) and 22 s (200 k-points, 5 steps) on 16 vCPUs.", "r²SCAN single point with band energies (9 atoms, 240 k-points, bands at 324 k-points): 18 s on 16 vCPUs (AMD EPYC).", "Together these used 24 vCPU-minutes."]}}